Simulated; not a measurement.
{"material": "amorphous SiO₂/largely crystalline HfO₂ with an oxide layer of Mg", "family": "dipole layers between amorphous silica and largely crystalline hafnia", "design": {"dopant": "Mg", "codopant": null, "share": 50}, "added_cations_1e14_per_cm2": {"Mg": 7.26}, "method": "Learned potentials made this structure. NEP89 quenched the two films, and PET-MAD relaxed them, and then, with every mass set to 25 u, melted the middle of the stack at 5000 K, held it at 3200 K for 4.5 ps, cooled it to 1400 K in 9 ps and then to 100 K, and relaxed it. r²SCAN at 500 eV (PAW, Γ point, dipole correction) then relaxed it for up to 12 steps, towards 0.12 eV/Å. Atoms tagged 0 stayed where the potentials put them, and those tagged 2 moved as one body. A threshold shift is the vacuum step of a blank, which is the same stack with a layer of HfO₂, less this stack's.", "check_against_measurements": "This method missed its check: for six elements, differences between mean shifts were 0.32 V off, where 0.25 was allowed and predicting no change gives 0.44. That supports a large change's direction, and not its size. The other quantities are unchecked.", "limits": "There is no silicon channel, gate metal or fixed charge, and the layer was put at the interface by hand. The potentials have no explicit long-range electrostatics. PET-MAD's energies favour large dipoles more than r²SCAN's do, so it probably exaggerates differences between layers. The slab's free faces can set its gap.", "note": "This is one small glass. Its step scatters by about 0.8 V from glass to glass, so only the mean of many is a prediction. A state's shares are as the DFT code divides it among the atoms, and another division would give other shares.", "caution": "Some of these results are doubtful; see the notes after them.", "zero_of_the_shifts": "The blank only adds HfO₂ to HfO₂, which should shift nothing, yet its vacuum step lies 0.26 ± 0.05 V from that of the stack with no layer, for an unknown cause. So the zero of these shifts is unsure by about that much, and those from the blank were mostly more negative than the measured ones.", "threshold_shift_of_all_cells_V": {"mean": -0.404, "standard_error": 0.085, "cells": 128, "mean_from_the_stack_with_no_layer": -0.139}, "r2SCAN": {"vacuum_step_hafnia_less_silica_eV": -1.5, "slab_gap_eV": 4.239, "highest_filled_state_shares": {"Si": 0.05, "O": 0.94, "Hf": 0.0, "Mg": 0.01}, "lowest_empty_state_shares": {"Si": 0.0, "O": 0.4, "Hf": 0.59, "Mg": 0.0}, "threshold_shift_V": -0.475, "largest_force_left_eV_per_angstrom": 0.057, "dopants": {"Mg": {"effective_coordination_number": 4.35, "oxygen_bond_angstrom": 2.039, "share_of_its_oxygens_on_Si": 0.79, "share_of_its_oxygens_on_Hf": 0.38}}, "Si_O_Si_bridges": 39, "oxygens_on_one_Si": 18, "O_O_bonds": 0}, "structure_from_the_learned_potentials": {"cell_angstrom": [10.5, 10.5, 28.0], "elements": "Si Si O O O Si O Si Si O O Si O O Si O O O O O O Si O O Si Si Si Si O O O Si O O O O Si O Si O O O O O Si O O O Si O O Si O Si O O Si O O O Si O Si O O O O O Si O Si O O O O Hf O Hf O Hf O O Hf O Hf Hf O O Hf O O O Hf O Hf O Hf O O O Hf O Hf O Hf Hf O Hf O O O O O O O O O O O O Hf O O O O Hf Hf O O Hf O O O Hf Hf Hf O Hf O O Hf O O O O O O O O Mg Mg Mg Mg O O O Mg Mg Mg Mg", "tags": "0110110001000111101101101011110110011101111111001001001110100000110001002121111122221222211212122111112211122121112121212212121212222122211122111111111111111111", "positions_angstrom": [[5.265, 9.789, 6.279], [7.617, 5.731, 9.345], [9.316, 7.712, 15.044], [4.364, 3.748, 6.684], [8.586, 4.996, 10.453], [9.981, 7.844, 13.568], [2.082, 4.79, 7.335], [4.171, 7.804, 8.293], [0.012, 1.104, 7.006], [4.979, 8.149, 12.351], [4.382, 6.175, 8.012], [0.307, 8.926, 6.015], [2.952, 1.602, 7.489], [0.014, 3.32, 14.266], [10.03, 0.265, 13.925], [8.286, 3.766, 12.943], [2.599, 6.982, 11.844], [5.263, 8.869, 7.657], [0.009, 3.673, 11.557], [9.518, 1.386, 12.773], [6.665, 4.502, 8.805], [3.634, 8.159, 11.448], [1.776, 2.929, 9.255], [0.81, 10.486, 6.118], [1.007, 2.358, 15.122], [8.231, 9.89, 6.252], [2.321, 6.207, 13.242], [8.192, 8.131, 11.037], [7.382, 4.186, 17.746], [0.927, 0.87, 14.512], [0.596, 0.721, 8.504], [5.604, 2.028, 12.432], [8.981, 7.152, 18.281], [3.448, 6.298, 5.643], [4.139, 8.991, 5.353], [8.929, 7.348, 12.357], [3.097, 0.554, 11.436], [8.975, 2.331, 9.931], [2.056, 1.378, 8.822], [2.317, 4.642, 13.051], [9.287, 8.275, 9.851], [6.757, 6.125, 13.989], [7.144, 6.924, 10.487], [4.68, 3.124, 13.079], [9.655, 3.74, 10.14], [4.433, 4.153, 10.428], [1.498, 8.148, 5.224], [10.365, 4.466, 8.811], [9.703, 3.089, 12.869], [6.758, 9.815, 5.593], [2.825, 8.132, 7.434], [5.678, 3.464, 9.765], [8.307, 6.558, 8.104], [2.994, 7.885, 5.826], [4.019, 8.056, 9.871], [2.951, 0.51, 9.807], [7.022, 5.405, 15.436], [8.932, 0.849, 6.643], [2.812, 9.512, 11.839], [9.318, 9.075, 5.325], [3.603, 5.219, 6.904], [0.397, 2.699, 6.896], [4.455, 2.186, 7.291], [5.073, 0.924, 6.454], [6.424, 2.547, 11.039], [10.398, 9.35, 13.18], [5.297, 2.321, 8.69], [10.45, 8.149, 7.433], [1.056, 3.74, 8.004], [7.576, 9.555, 11.462], [9.045, 8.014, 8.262], [8.076, 9.159, 7.685], [2.108, 5.753, 22.717], [2.376, 3.147, 15.367], [9.104, 5.752, 22.713], [7.248, 6.018, 18.622], [0.603, 7.368, 16.928], [2.176, 8.62, 17.534], [8.61, 4.921, 15.688], [7.29, 0.656, 18.55], [9.097, 2.943, 22.773], [2.103, 0.502, 22.723], [0.355, 1.794, 22.351], [0.359, 0.54, 20.767], [9.234, 3.602, 17.347], [9.111, 9.632, 21.253], [9.109, 0.504, 22.724], [0.354, 3.267, 20.964], [3.856, 7.042, 22.349], [7.426, 9.531, 17.148], [3.798, 9.893, 17.147], [5.606, 8.192, 22.776], [5.564, 3.28, 17.442], [5.602, 0.502, 22.709], [9.31, 8.735, 16.945], [7.364, 0.535, 20.767], [2.107, 4.38, 21.246], [9.363, 4.675, 19.084], [2.069, 4.693, 19.099], [0.411, 2.255, 16.695], [3.897, 6.057, 18.641], [5.593, 9.877, 18.971], [9.101, 4.378, 21.247], [7.342, 5.789, 20.767], [0.408, 6.102, 18.656], [3.898, 0.758, 18.674], [0.467, 4.77, 17.052], [5.599, 4.382, 21.25], [2.108, 2.944, 22.774], [5.474, 4.686, 19.116], [2.106, 8.194, 22.775], [0.472, 9.898, 17.098], [2.092, 9.892, 19.128], [5.662, 1.894, 19.023], [7.36, 8.513, 20.964], [9.077, 1.908, 18.495], [5.601, 5.75, 22.727], [9.175, 9.895, 19.031], [3.844, 0.533, 20.762], [6.835, 1.65, 16.78], [5.607, 9.624, 21.246], [5.599, 2.942, 22.774], [3.783, 7.408, 17.048], [3.857, 8.509, 20.956], [5.764, 9.095, 15.09], [3.851, 1.793, 22.343], [2.244, 3.388, 17.476], [3.853, 3.257, 20.948], [1.99, 1.9, 18.838], [7.355, 7.042, 22.351], [0.359, 8.513, 20.954], [0.36, 5.79, 20.762], [7.349, 3.262, 20.954], [0.293, 0.74, 18.63], [0.359, 7.046, 22.345], [2.108, 9.63, 21.247], [3.86, 5.786, 20.765], [5.474, 8.621, 17.128], [3.818, 4.652, 17.177], [3.493, 6.426, 14.341], [7.352, 1.796, 22.345], [9.111, 8.192, 22.776], [2.126, 7.222, 18.997], [3.878, 2.136, 17.208], [2.299, 1.764, 12.011], [5.871, 4.234, 15.558], [6.714, 6.582, 16.593], [5.655, 7.237, 18.792], [8.95, 10.483, 15.079], [8.108, 1.172, 11.215], [7.01, 0.333, 15.28], [3.053, 3.53, 11.687], [5.195, 7.397, 14.16], [6.631, 1.091, 13.301], [0.741, 6.744, 13.752], [4.724, 0.716, 11.804], [10.358, 5.973, 15.546], [3.911, 4.26, 14.528], [7.758, 5.506, 12.401], [5.948, 9.796, 12.658]]}, "structure_after_r2SCAN": {"cell_angstrom": [10.5, 10.5, 28.0], "elements": "Si Si O O O Si O Si Si O O Si O O Si O O O O O O Si O O Si Si Si Si O O O Si O O O O Si O Si O O O O O Si O O O Si O O Si O Si O O Si O O O Si O Si O O O O O Si O Si O O O O Hf O Hf O Hf O O Hf O Hf Hf O O Hf O O O Hf O Hf O Hf O O O Hf O Hf O Hf Hf O Hf O O O O O O O O O O O O Hf O O O O Hf Hf O O Hf O O O Hf Hf Hf O Hf O O Hf O O O O O O O O Mg Mg Mg Mg O O O Mg Mg Mg Mg", "tags": "0110110001000111101101101011110110011101111111001001001110100000110001002121111122221222211212122111112211122121112121212212121212222122211122111111111111111111", "positions_angstrom": [[5.265, 9.789, 6.279], [7.598, 5.743, 9.322], [9.402, 7.851, 14.853], [4.364, 3.748, 6.684], [8.579, 5.01, 10.412], [10.044, 7.925, 13.373], [2.082, 4.79, 7.335], [4.171, 7.804, 8.293], [0.012, 1.104, 7.006], [4.979, 8.213, 12.289], [4.382, 6.175, 8.012], [0.307, 8.926, 6.015], [2.952, 1.602, 7.489], [0.029, 3.325, 14.169], [10.179, 0.319, 13.73], [8.29, 3.782, 12.866], [2.617, 7.016, 11.685], [5.263, 8.869, 7.657], [0.017, 3.701, 11.481], [9.57, 1.422, 12.643], [6.665, 4.502, 8.805], [3.644, 8.224, 11.398], [1.784, 2.932, 9.25], [0.81, 10.486, 6.118], [1.134, 2.412, 14.92], [8.231, 9.89, 6.252], [2.34, 6.244, 13.072], [8.162, 8.164, 10.989], [7.561, 4.399, 17.513], [1.077, 0.922, 14.306], [0.596, 0.721, 8.504], [5.621, 2.076, 12.37], [9.154, 7.344, 17.977], [3.448, 6.298, 5.643], [4.139, 8.991, 5.353], [8.965, 7.376, 12.245], [3.112, 0.586, 11.43], [8.941, 2.338, 9.89], [2.056, 1.378, 8.822], [2.294, 4.686, 12.905], [9.282, 8.313, 9.832], [6.822, 6.267, 13.76], [7.131, 6.938, 10.454], [4.698, 3.177, 13.0], [9.628, 3.738, 10.095], [4.414, 4.195, 10.362], [1.498, 8.148, 5.224], [10.365, 4.466, 8.811], [9.71, 3.117, 12.777], [6.758, 9.815, 5.593], [2.825, 8.132, 7.434], [5.665, 3.489, 9.733], [8.307, 6.558, 8.104], [2.994, 7.885, 5.826], [4.042, 8.143, 9.837], [2.978, 0.537, 9.804], [7.159, 5.571, 15.19], [8.932, 0.849, 6.643], [2.802, 9.551, 11.833], [9.318, 9.075, 5.325], [3.603, 5.219, 6.904], [0.397, 2.699, 6.896], [4.455, 2.186, 7.291], [5.073, 0.924, 6.454], [6.414, 2.588, 10.98], [10.484, 9.415, 12.953], [5.297, 2.321, 8.69], [10.45, 8.149, 7.433], [1.056, 3.74, 8.004], [7.559, 9.574, 11.453], [9.045, 8.014, 8.262], [8.076, 9.159, 7.685], [2.304, 5.983, 22.405], [2.491, 3.214, 15.124], [9.3, 5.983, 22.401], [7.432, 6.243, 18.331], [0.785, 7.55, 16.641], [2.367, 8.809, 17.231], [8.742, 5.109, 15.429], [7.507, 0.872, 18.273], [9.293, 3.174, 22.461], [2.298, 0.733, 22.411], [0.551, 2.025, 22.039], [0.554, 0.771, 20.455], [9.37, 3.755, 17.071], [9.306, 9.862, 20.941], [9.304, 0.734, 22.412], [0.55, 3.498, 20.652], [4.052, 7.273, 22.037], [7.58, 9.749, 16.875], [3.996, 10.092, 16.85], [5.801, 8.423, 22.464], [5.754, 3.484, 17.178], [5.797, 0.733, 22.397], [9.491, 8.968, 16.671], [7.559, 0.766, 20.455], [2.302, 4.611, 20.934], [9.557, 4.877, 18.787], [2.261, 4.909, 18.789], [0.585, 2.343, 16.504], [4.074, 6.258, 18.314], [5.78, 10.085, 18.689], [9.297, 4.608, 20.935], [7.538, 6.019, 20.455], [0.592, 6.288, 18.349], [4.093, 0.956, 18.372], [0.624, 4.908, 16.764], [5.794, 4.613, 20.938], [2.304, 3.175, 22.462], [5.63, 4.897, 18.805], [2.302, 8.425, 22.463], [0.686, 10.077, 16.816], [2.298, 10.102, 18.817], [5.868, 2.087, 18.725], [7.556, 8.744, 20.652], [9.269, 2.116, 18.288], [5.797, 5.981, 22.416], [9.373, 10.094, 18.709], [4.04, 0.764, 20.45], [7.145, 1.912, 16.515], [5.802, 9.854, 20.934], [5.794, 3.173, 22.462], [3.981, 7.599, 16.718], [4.053, 8.74, 20.644], [5.917, 9.241, 14.814], [4.046, 2.024, 22.031], [2.416, 3.565, 17.201], [4.049, 3.487, 20.636], [2.203, 2.108, 18.578], [7.551, 7.272, 22.039], [0.554, 8.744, 20.642], [0.556, 6.02, 20.45], [7.544, 3.493, 20.642], [0.506, 0.946, 18.327], [0.554, 7.277, 22.033], [2.303, 9.861, 20.936], [4.056, 6.016, 20.453], [5.66, 8.826, 16.875], [3.969, 4.845, 16.838], [3.518, 6.469, 14.165], [7.547, 2.027, 22.033], [9.307, 8.423, 22.464], [2.321, 7.43, 18.687], [4.082, 2.336, 16.923], [2.3, 1.801, 11.977], [6.046, 4.376, 15.312], [6.83, 6.753, 16.328], [5.825, 7.451, 18.518], [9.148, 10.543, 14.934], [8.065, 1.177, 11.175], [7.217, 0.513, 15.076], [3.025, 3.554, 11.571], [5.223, 7.447, 14.057], [6.724, 1.18, 13.185], [0.79, 6.827, 13.564], [4.73, 0.746, 11.824], [10.466, 6.149, 15.344], [3.989, 4.383, 14.375], [7.811, 5.527, 12.264], [5.962, 9.824, 12.739]]}, "notes_on_the_results": {"known_limit": "The melt's height was fixed by an assumed volume for each oxide, mostly near its crystal's, so the added thickness largely repeats that input, and says little about which volumes suit a glass. Also, the blank's own HfO₂ opens about two Si–O–Si bridges a cell, and leaves about four more oxygens on one Si, so a gain in bridges against the blank needn't mean that a layer makes any. "}, "run_times": ["melt and quench of 2 cells with the learned potential PET-MAD, 64 runs (160 atoms): 1,959 to 4,689 s each on 4 vCPUs (AMD EPYC, Intel Xeon).", "r²SCAN relaxation, 128 runs (160 atoms): 95 to 532 s each on 16 vCPUs (AMD EPYC, Intel Xeon).", "HSE06 single point, 4 runs (160 atoms): 400 to 609 s each on 16 vCPUs (AMD EPYC, Intel Xeon)."]}